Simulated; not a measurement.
{"formula": "Ce3Pd3Bi4", "space_group": "I-43d", "property": "formation and cohesive energy", "units": {"formation energy": "eV per atom", "cohesive energy": "eV per atom"}, "notes": ["These energies are for 0 K, without zero-point motion, and without spin–orbit coupling unless their method names it.", "The starting structure is a calculated one from the Materials Project, with 20 atoms in the primitive cell.", "Each ground state has the lowest of a few collinear magnetic orders, which needn't be the real crystal's.", "A method without structure_from relaxed the crystal itself. Its time sums all of its runs on this crystal, with any search of magnetic orders. A method with structure_from starts from that ground state, whose runs its time leaves out, and so does one with relaxed_again_from, which then relaxes the crystal by its own method. Runs on elements and free atoms, which many crystals share, are mostly left out too. Machines differ, so like runs' times can differ severalfold. K-points are counted before symmetry."], "calculated": {"the local density approximation": [{"method": "LDA", "program": "our DFT code", "notes": ["Its PAW files were made for PBE, and in tests two programs' LDA formation energies typically differed by 0.01 eV per atom, and by 0.02 in oxides."], "values": {"formation energy": -0.791}, "magnetic_order": "none", "vCPU_hours": 0.94, "longest_run": "Our DFT code, LDA single point with band energies (20 atoms, 4×4×4 k-mesh, bands at 33 k-points): 3.3 min on 4 vCPUs (Intel Xeon)"}], "GGAs": [{"method": "AM05", "program": "VASP 6.6.1", "values": {"formation energy": -0.779}, "magnetic_order": "none"}, {"method": "BLYP", "program": "our DFT code", "values": {"formation energy": -0.776}, "magnetic_order": "antiferromagnetic, undecided", "vCPU_hours": 115, "longest_run": "Our DFT code, BLYP single point (20 atoms, 6×6×6 k-mesh, spin-polarised): 44 min on 32 vCPUs (Intel Xeon)", "notes_on_the_results": {"notes": ["Its formation energy is from fcc Ce (space group Fm-3m), fcc Pd (space group Fm-3m, ferromagnetic in BLYP, unlike the real metal) and rhombohedral Bi (space group R-3m)."]}}, {"method": "PBE", "program": "our DFT code", "values": {"formation energy": -0.791}, "magnetic_order": "antiferromagnetic, undecided", "vCPU_hours": 14, "longest_run": "Our DFT code, PBE single point (20 atoms, 3×3×3 k-mesh, spin-polarised, light settings): 10 min on 4 vCPUs (Intel Xeon)"}, {"method": "PBEsol", "program": "our DFT code", "values": {"formation energy": -0.793}, "magnetic_order": "none", "vCPU_hours": 0.96, "longest_run": "Our DFT code, PBEsol single point with band energies (20 atoms, 4×4×4 k-mesh, bands at 34 k-points): 3.5 min on 4 vCPUs (Intel Xeon)"}, {"method": "revPBE", "program": "our DFT code", "values": {"formation energy": -0.787}, "magnetic_order": "antiferromagnetic", "vCPU_hours": 42, "longest_run": "Our DFT code, revPBE single point (20 atoms, 6×6×6 k-mesh, spin-polarised): 19 min on 32 vCPUs (AMD EPYC)", "notes_on_the_results": {"notes": ["Its formation energy is from fcc Ce (space group Fm-3m), fcc Pd (space group Fm-3m, ferromagnetic in revPBE, unlike the real metal) and rhombohedral Bi (space group R-3m)."]}}, {"method": "RPBE", "program": "our DFT code", "values": {"formation energy": -0.784}, "magnetic_order": "antiferromagnetic", "vCPU_hours": 57, "longest_run": "Our DFT code, RPBE single point (20 atoms, 6×6×6 k-mesh, spin-polarised): 44 min on 16 vCPUs (Intel Xeon)", "notes_on_the_results": {"notes": ["Its formation energy is from fcc Ce (space group Fm-3m), fcc Pd (space group Fm-3m, ferromagnetic in RPBE, unlike the real metal) and rhombohedral Bi (space group R-3m)."]}}], "GGAs with dispersion forces": [{"method": "optB86b-vdW", "program": "VASP 6.6.1", "values": {"formation energy": -0.787}, "magnetic_order": "none", "notes_on_the_results": {"notes": ["Its formation energy is from fcc Ce (space group Fm-3m), fcc Pd (space group Fm-3m, ferromagnetic in optB86b-vdW, unlike the real metal) and rhombohedral Bi (space group R-3m)."]}}, {"method": "PBE+D3", "program": "our DFT code", "values": {"formation energy": -0.781}, "magnetic_order": "none", "vCPU_hours": 1.0, "longest_run": "Our DFT code, PBE+D3 single point with band energies (20 atoms, 4×4×4 k-mesh, bands at 34 k-points): 3.7 min on 4 vCPUs (Intel Xeon)"}, {"method": "rev-vdW-DF2", "program": "VASP 6.6.1", "values": {"formation energy": -0.786}, "magnetic_order": "none", "notes_on_the_results": {"notes": ["Its formation energy is from fcc Ce (space group Fm-3m), fcc Pd (space group Fm-3m, ferromagnetic in rev-vdW-DF2, unlike the real metal) and rhombohedral Bi (space group R-3m)."]}}, {"method": "revPBE+D3", "program": "our DFT code", "values": {"formation energy": -0.761}, "magnetic_order": "none", "vCPU_hours": 0.87, "longest_run": "Our DFT code, revPBE+D3 single point with band energies (20 atoms, 4×4×4 k-mesh, bands at 34 k-points): 3.5 min on 4 vCPUs (Intel Xeon)"}, {"method": "vdW-DF-cx", "program": "VASP 6.6.1", "values": {"formation energy": -0.787}, "magnetic_order": "none"}, {"method": "vdW-DF2", "program": "VASP 6.6.1", "values": {"formation energy": -0.76}, "magnetic_order": "ferrimagnetic, undecided", "notes_on_the_results": {"notes": ["Its formation energy is from fcc Ce (space group Fm-3m), fcc Pd (space group Fm-3m, ferromagnetic in vdW-DF2, unlike the real metal) and rhombohedral Bi (space group R-3m)."]}}, {"method": "vdW-DF3-opt2", "program": "VASP 6.6.1", "values": {"formation energy": -0.785}, "magnetic_order": "none", "notes_on_the_results": {"notes": ["Its formation energy is from fcc Ce (space group Fm-3m), fcc Pd (space group Fm-3m, ferromagnetic in vdW-DF3-opt2, unlike the real metal) and rhombohedral Bi (space group R-3m)."]}}], "meta-GGAs": [{"method": "revTPSS", "program": "VASP 6.6.1", "notes": ["In our tests this functional took one or more elements, which it isn't run on, to energies that seem too low by over 0.1 eV per atom. A compound could do the same."], "values": {"formation energy": -0.798}, "magnetic_order": "none", "notes_on_the_results": {"notes": ["Its formation energy is from fcc Ce (space group Fm-3m), fcc Pd (space group Fm-3m, ferromagnetic in revTPSS, unlike the real metal) and rhombohedral Bi (space group R-3m)."]}}, {"method": "r²SCAN", "program": "our DFT code", "values": {"formation energy": -0.894, "cohesive energy": 4.23}, "magnetic_order": "ferrimagnetic, undecided", "vCPU_hours": 557, "longest_run": "Our DFT code, r²SCAN relaxation (40 atoms, 48 k-points, spin-polarised, 5 steps): 6.6 h on 32 vCPUs (Intel Xeon)", "notes_on_the_results": {"notes": ["Its formation energy is from fcc Ce (space group Fm-3m), fcc Pd (space group Fm-3m, ferromagnetic in r²SCAN, unlike the real metal; the moments lower it by about 10 meV per atom) and rhombohedral Bi (space group R-3m)."]}}, {"method": "r²SCAN+D3", "program": "our DFT code", "values": {"formation energy": -0.887}, "magnetic_order": "ferrimagnetic, undecided", "vCPU_hours": 297, "longest_run": "Our DFT code, r²SCAN+D3 relaxation (40 atoms, 48 k-points, spin-polarised, 6 steps): 3.2 h on 32 vCPUs (AMD EPYC)", "notes_on_the_results": {"notes": ["Its formation energy is from fcc Ce (space group Fm-3m), fcc Pd (space group Fm-3m, ferromagnetic in r²SCAN+D3, unlike the real metal; the moments lower it by about 10 meV per atom) and rhombohedral Bi (space group R-3m)."]}}, {"method": "r²SCAN+D4", "program": "our DFT code", "values": {"formation energy": -0.896}, "magnetic_order": "antiferromagnetic, undecided", "vCPU_hours": 453, "longest_run": "Our DFT code, r²SCAN+D4 relaxation (40 atoms, 108 k-points, spin-polarised, 4 steps): 3.3 h on 32 vCPUs (Intel Xeon)", "notes_on_the_results": {"notes": ["Its formation energy is from fcc Ce (space group Fm-3m), fcc Pd (space group Fm-3m, ferromagnetic in r²SCAN+D4, unlike the real metal; the moments lower it by about 10 meV per atom) and rhombohedral Bi (space group R-3m)."]}}, {"method": "r²SCAN+rVV10", "program": "our DFT code", "values": {"formation energy": -0.887, "cohesive energy": 4.54}, "magnetic_order": "ferrimagnetic, undecided", "vCPU_hours": 571, "longest_run": "Our DFT code, r²SCAN+rVV10 single point, with its SCF unconverged (40 atoms, 108 k-points, spin-polarised): 6.3 h on 32 vCPUs (Intel Xeon)", "notes_on_the_results": {"notes": ["Its formation energy is from fcc Ce (space group Fm-3m), fcc Pd (space group Fm-3m, ferromagnetic in r²SCAN+rVV10, unlike the real metal; the moments lower it by about 10 meV per atom) and rhombohedral Bi (space group R-3m)."]}}, {"method": "r²SCAN+rVV10, corrected for spin–orbit coupling", "program": "our DFT code", "structure_from": "r²SCAN+rVV10", "spin_orbit_shift_from": {"formation energy": "r²SCAN+rVV10+SOC in our DFT code"}, "values": {"formation energy": -0.872}, "vCPU_hours": 102, "longest_run": "Our DFT code, r²SCAN+rVV10+SOC single point with density of states, with its SCF unconverged (20 atoms, 36 k-points, 288-point k-mesh for the density of states): 2.2 h on 16 vCPUs (Intel Xeon)", "notes_on_the_results": {"notes": ["Its formation energy is from fcc Ce (space group Fm-3m), fcc Pd (space group Fm-3m, ferromagnetic in r²SCAN+rVV10, unlike the real metal; the moments lower it by about 10 meV per atom) and rhombohedral Bi (space group R-3m)."]}}, {"method": "r²SCAN, corrected for spin–orbit coupling", "program": "our DFT code", "structure_from": "r²SCAN", "spin_orbit_shift_from": {"formation energy": "r²SCAN+SOC in our DFT code"}, "values": {"formation energy": -0.876}, "vCPU_hours": 106, "longest_run": "Our DFT code, r²SCAN+SOC single point with density of states, with its SCF unconverged (20 atoms, 36 k-points, 288-point k-mesh for the density of states): 3.7 h on 16 vCPUs (Intel Xeon)", "notes_on_the_results": {"notes": ["Its formation energy is from fcc Ce (space group Fm-3m), fcc Pd (space group Fm-3m, ferromagnetic in r²SCAN, unlike the real metal; the moments lower it by about 10 meV per atom) and rhombohedral Bi (space group R-3m)."]}}], "hybrid functionals": [{"method": "B3LYP", "program": "Our DFT code and perhaps", "notes": ["Elemental Ce has several states of the f electrons in B3LYP, and we haven't checked that the lowest is found. So a formation energy is less sure than usual."], "values": {"formation energy": -0.991}, "magnetic_order": "ferrimagnetic, undecided", "vCPU_hours": 813, "longest_run": "Our DFT code, B3LYP relaxation (20 atoms, 2×2×2 k-mesh, spin-polarised, 11 steps): 7.9 h on 16 vCPUs (AMD EPYC)", "notes_on_the_results": {"notes": ["Its relaxed structure has space group R3c, to within 0.1 Å.", "Its formation energy is from double hcp Ce (space group P6_3/mmc, ferromagnetic in the lowest state that our search found in B3LYP; B3LYP puts this form 18 meV per atom lower than fcc Ce), fcc Pd (space group Fm-3m, ferromagnetic in the lowest state that our search found in B3LYP, unlike the real metal) and rhombohedral Bi (space group R-3m)."]}}, {"method": "HSE06", "program": "Our DFT code and perhaps", "notes": ["Elemental Ce has several states of the f electrons in HSE06, and we haven't checked that the lowest is found. So a formation energy is less sure than usual."], "values": {"formation energy": -1.047}, "magnetic_order": "ferrimagnetic, undecided", "vCPU_hours": 838, "longest_run": "Our DFT code, HSE06 relaxation (20 atoms, 2×2×2 k-mesh, spin-polarised, 11 steps): 9.7 h on 16 vCPUs (AMD EPYC)", "notes_on_the_results": {"notes": ["Its relaxed structure has space group Fdd2.", "Its formation energy is from distorted fcc Ce (space group I4/mmm, ferromagnetic in the lowest state that our search found in HSE06), fcc Pd (space group Fm-3m, ferromagnetic in the lowest state that our search found in HSE06, unlike the real metal; the moments lower it by about 50 meV per atom) and rhombohedral Bi (space group R-3m)."]}}]}, "without_a_value": [{"methods": ["HSE06+D3 in our DFT code", "PBE0 in our DFT code", "r²SCANh in our DFT code", "r²SCAN0 in our DFT code", "OFR2 in VASP"], "why": "It gave no result. The electrons did not reach self-consistency."}, {"methods": ["HSEsol in our DFT code", "r²SCAN in VASP"], "why": "It gave no result. It was stopped before it finished."}], "notes_on_the_results": {"notes_on_several_methods": [{"methods": ["vdW-DF2", "r²SCAN", "r²SCAN+D3", "r²SCAN+rVV10", "r²SCAN+rVV10, corrected for spin–orbit coupling", "r²SCAN, corrected for spin–orbit coupling", "B3LYP", "HSE06"], "note": "Its ground state is ferrimagnetic by opposed spins, unequal in size or number, on sites that are all alike in the starting structure."}]}}